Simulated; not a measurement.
{"formula": "TiMnIrGe", "space_group": "F-43m", "property": "phonon spectrum", "method": {"name": "harmonic phonons by finite displacements in r²SCAN", "program": "The DFT code for the forces and phonopy 4.13 for the interpolation, with our own scripts for the force constants and sums", "known_error": "In our tests of r²SCAN on insulators without moments, the highest optical frequency at Γ, without any longitudinal shift, was typically 1.3% from the measured one (91 crystals) and the entropy at 298 K 1.2% (62), with nine in ten within about 6 and 4%, but one soft polar mode was 30% too low."}, "notes": ["The force constants are from frozen waves at 6 distinct wavevectors, on a superlattice that is at least 11 Å across.", "The LO–TO splitting is from Born charges and ε∞ found by perturbation theory with r²SCAN.", "The optical frequencies at Γ are without the shift of the longitudinal modes.", "The sums over the modes are given whether or not the crystal survives to each temperature, and leave out anharmonicity and thermal expansion.", "An instability between the calculated wavevectors could be missed, as could a weak one to a uniform strain.", "The Debye temperature is that of a Debye spectrum with the same mean frequency, and can lie far from the usual one, which rests on the sound waves.", "The dispersion's lines are in the reciprocal axes of the conventional cell, and run from Γ up to the wave that doubles the primitive cell. A point with * is interpolated, which is least sure for the lowest branches, and can make a real mode imaginary. At ζ = 0 the longitudinal modes have their shift for that direction.", "The values leave out spin–orbit coupling.", "The remaining notes are on the crystal's structure and ground state.", "In an intermetallic compound, boride, carbide or silicide of a transition metal, the gap in r²SCAN can be too wide as well as too narrow."], "values": {"has_imaginary_modes": false, "highest_frequency_cm-1": 356, "optical_frequencies_at_gamma_cm-1": [198, 198, 198, 247, 247, 247, 265, 265, 265], "highest_longitudinal_frequency_at_gamma_cm-1": 346, "frequencies_at_zone_boundary_cm-1": {"L": [109, 109, 150, 182, 182, 211, 236, 236, 269, 271, 271, 317], "X": [115, 115, 139, 171, 182, 182, 214, 214, 261, 289, 289, 349]}, "dispersion_cm-1": {"(ζ, 0, 0)": {"ζ = 0": [0, 0, 0, 198, 198, 213, 247, 247, 247, 265, 265, 346], "ζ = 1/4*": [44, 44, 78, 193, 193, 210, 244, 244, 244, 268, 268, 350], "ζ = 1/2": [83, 83, 133, 182, 182, 198, 235, 235, 238, 277, 277, 356], "ζ = 3/4*": [108, 108, 145, 178, 178, 181, 222, 222, 249, 285, 285, 353], "ζ = 1": [115, 115, 139, 171, 182, 182, 214, 214, 261, 289, 289, 349]}, "(ζ, ζ, 0)": {"ζ = 0": [0, 0, 0, 198, 198, 213, 247, 247, 247, 265, 265, 346], "ζ = 1/4*": [58, 62, 105, 190, 198, 201, 241, 241, 252, 267, 270, 345], "ζ = 1/2": [99, 106, 143, 176, 197, 200, 227, 241, 250, 272, 289, 325], "ζ = 3/4*": [116, 123, 135, 174, 187, 190, 217, 228, 260, 283, 296, 327], "ζ = 1": [115, 115, 139, 171, 182, 182, 214, 214, 261, 289, 289, 349]}, "(ζ, ζ, ζ)": {"ζ = 0": [0, 0, 0, 198, 198, 213, 247, 247, 247, 265, 265, 346], "ζ = 1/8*": [37, 37, 69, 198, 198, 205, 245, 245, 250, 266, 266, 345], "ζ = 1/4*": [70, 70, 122, 194, 194, 200, 241, 241, 252, 269, 269, 340], "ζ = 3/8*": [97, 97, 145, 187, 187, 208, 237, 237, 259, 270, 270, 327], "ζ = 1/2": [109, 109, 150, 182, 182, 211, 236, 236, 269, 271, 271, 317]}}, "density_of_states": {"bin_width_cm-1": 20, "percent_of_modes": [0, 0, 1, 1, 3, 11, 5, 4, 6, 16, 5, 13, 9, 9, 7, 3, 4, 3]}, "mean_frequency_cm-1": 210, "mean_frequency_by_element_cm-1": {"Ti": 271, "Mn": 235, "Ir": 139, "Ge": 194}, "debye_temperature_of_the_mean_frequency_K": 402, "widest_gap_cm-1": 21, "branch_groups": [{"branches": 3, "range_cm-1": [0, 150], "kinetic_energy_percent": {"Ir": 80, "Ge": 12}}, {"branches": 9, "range_cm-1": [171, 356], "kinetic_energy_percent": {"Mn": 32, "Ti": 32, "Ge": 29}}], "zero_point_energy_meV_per_atom": 39.0, "vibrational_free_energy_meV_per_atom": {"50 K": 39, "100 K": 37, "200 K": 23, "298 K": -1, "600 K": -115, "1000 K": -326}, "vibrational_entropy_J_per_K_mol_atoms": {"50 K": 1.5, "100 K": 7.1, "200 K": 18.8, "298 K": 27.5, "600 K": 44.1, "1000 K": 56.6}, "isochoric_heat_capacity_J_per_K_mol_atoms": {"50 K": 4.0, "100 K": 12.7, "200 K": 20.5, "298 K": 22.7, "600 K": 24.4, "1000 K": 24.7}, "isochoric_specific_heat_at_298_K_J_per_g_K": 0.247, "mean_on_site_force_constant_N_per_m": {"Ti": 216, "Mn": 184, "Ir": 249, "Ge": 171}, "rms_displacement_along_one_axis_at_298_K_Å": {"Ti": 0.058, "Mn": 0.059, "Ir": 0.054, "Ge": 0.062}, "rms_displacement_along_one_axis_at_0_K_Å": {"Ti": 0.038, "Mn": 0.037, "Ir": 0.027, "Ge": 0.036}}, "structure": {"cell": {"a": 5.969}, "sites": [["Ti", "4a", 0, 0, 0], ["Mn", "4c", 0.25, 0.25, 0.25], ["Ir", "4d", 0.75, 0.75, 0.75], ["Ge", "4b", 0.5, 0.5, 0.5]], "relaxed_in": "r²SCAN", "starting_structure": "a calculated one from the Open Quantum Materials Database"}, "ground_state": {"method": "r²SCAN", "program": "dft", "energy_above_hull_meV_per_atom": 134, "magnetic_order": "none"}, "notes_on_the_results": {"notes": ["The zone's boundary is listed only where a wave doubles the cell. The softest mode there has 79% of its kinetic energy on Ir and 13% on Ge, and moves the atoms mostly across the wavevector. Ir moves furthest."]}, "run_times": {"this_property": ["r²SCAN single point, 5 runs (4 atoms, 1,024 k-points): 10 to 37 s each on 4 vCPUs (AMD EPYC), summing to 2.4 min.", "r²SCAN single point, 14 runs: from 14 s (8 atoms, 512 k-points) to 49 s (16 atoms, 256 k-points) on 16 vCPUs (AMD EPYC), summing to 6.4 min.", "r²SCAN DFPT permittivity and Born charges with their ground state (4 atoms, 432 k-points, further k-points of its own for the field's response): 19 s on 4 vCPUs (AMD EPYC).", "phonopy, phonon spectrum and thermal properties from given force constants (4 atoms): 2 s on 4 vCPUs (AMD EPYC).", "phonopy, phonon density of states from given force constants (4 atoms): 2 s on 4 vCPUs (AMD EPYC).", "phonopy, phonon dispersion from given force constants (4 atoms): 1 s on 4 vCPUs (AMD EPYC).", "Together these used 1.9 vCPU-hours."]}}